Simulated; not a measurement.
{"formula": "CuCoF5", "space_group": "C2/c", "property": "lattice thermal conductivity", "of": {"temperature_K": 300}, "method": {"name": "harmonic phonons by finite displacements in r²SCAN+U", "program": "Our DFT code for the forces and phonopy 4.13 for the interpolation, with our own scripts for the force constants and sums", "known_error": "In our tests of r²SCAN, 11 of 136 crystals with a measured structure had an imaginary mode, and in 7 crystals whose lowest mode was at 20i to 73i cm⁻¹, VASP's lay within 9 cm⁻¹ of it."}, "notes": ["Wavevectors q are in the reciprocal axes of the conventional cell.", "The remaining notes are on the crystal's structure and ground state.", "r²SCAN+U can choose the wrong magnetic order, or give one to a crystal that really has none."], "caution": "The crystal's structure or ground state is in some doubt; see the notes after the results.", "values": {"conductivity_W_per_m_K": null}, "structure": {"cell": {"a": 6.923, "b": 7.35, "c": 7.488, "beta": 113.04}, "sites": [["Cu", "4a", 0, 0, 0], ["Co", "4b", 0, 0.5, 0], ["F", "4e", 0, 0.4501, 0.25], ["F", "8f", 0.0264, 0.2516, 0.9691], ["F", "8f", 0.1964, 0.0324, 0.3855]], "relaxed_in": "r²SCAN+U (U = 2.3 eV on Co)", "starting_structure": "a guess, made by putting other elements into another crystal's structure, and relaxing or resizing it with learned potentials"}, "ground_state": {"method": "r²SCAN+U", "program": "our DFT code", "energy_above_hull_meV_per_atom": 16, "magnetic_order": "antiferromagnetic"}, "notes_on_the_results": {"notes": ["No conductivity was calculated, since the Boltzmann equation needs every phonon to be real.", "There are imaginary modes at 1 of the 6 wavevectors that were calculated. The lowest calculated mode is 42i cm⁻¹ at q = (1/2, 1/2, 0). It has 70% of its kinetic energy on F and 30% on Cu. F moves furthest. So the crystal would distort at 0 K, unless zero-point motion prevents it. Heat can make such a structure stable, which harmonic phonons can't show.", "The remaining notes are on the crystal's structure and ground state.", "The crystal has moments on Cu, which has no U, and in our tests on such compounds the gap in r²SCAN+U was typically a third of HSE06's."]}, "run_times": {"this_property": ["Our DFT code, r²SCAN+U single point, 107 runs (spin-polarised): from 19 s (14 atoms, 144 k-points) to 2.6 min (28 atoms, 72 k-points) on 16 vCPUs, summing to 1.9 h.", "Our DFT code, PBEsol+U single point, 4 runs (14 atoms, spin-polarised): from 8 s to 24 s (both of those: 32 k-points, light settings) on 4 vCPUs, summing to 59 s.", "Our DFT code, PBEsol+U single point (14 atoms, 243 k-points, spin-polarised): 19 s on 16 vCPUs (AMD EPYC).", "Our DFT code, PBEsol+U search for the lowest filling of the orbitals, 2 runs (14 atoms, 18 k-points, spin-polarised, light settings): 7 to 28 s each on 4 vCPUs (AMD EPYC).", "Our DFT code, PBEsol+U relaxation (14 atoms, 63 k-points, spin-polarised, 6 steps): 14 s on 16 vCPUs (AMD EPYC).", "Our DFT code, PBEsol+U single point with band energies, 2 runs (14 atoms, 243 k-points, spin-polarised): 20 s (bands at 60 k-points) and 27 s (bands at 214 k-points) on 16 vCPUs (AMD EPYC).", "Our DFT code, PBEsol+U DFPT permittivity and Born charges with their ground state (14 atoms, 96 k-points, further k-points of its own for the field's response, spin-polarised): 3.8 min on 16 vCPUs (AMD EPYC).", "phonopy, phonon spectrum and thermal properties from given force constants (14 atoms): 5 s on 4 vCPUs (AMD EPYC).", "phonopy, phonon density of states from given force constants (14 atoms): 3 s on 4 vCPUs (AMD EPYC).", "Together these used 31 vCPU-hours."]}}